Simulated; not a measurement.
{"material": "amorphous Sc₀.₉B₀.₁O₁.₅ on GaSb", "family": "amorphous insulators on silicon, germanium and other cubic channels", "design": {"channel": "GaSb", "host": "Sc", "guest": "B", "share": 0.1, "nitrogen": 0}, "what": "one cell of amorphous Sc₀.₉B₀.₁O₁.₅", "formula": "Sc38B4O63", "method": "Quenched from the melt with the learned potential PET-MAD, which also gave the vibrations, and relaxed with its cell in r²SCAN (our DFT code). The gap with vibrations is from one snapshot, so its difference from the gap at rest is noisy. A gap is at Γ. It passes over one filled level for every 20 anions, and up to as many empty ones that are spread over fewer than ten atoms. The number of empty levels that are passed over is 0 in r²SCAN, 0 in HSE06, and in dielectric-dependent PBE0 0 at rest and 2 in the snapshot. So those four gaps may not all end on the same level. With no empty level passed over in each, and the same filled ones, the gaps would be 4.42, 5.69, 6.36 and 5.80 eV. Our DFT code is version 0.2.0, and VASP is version 6.6.1, in our patched build r10. PET-MAD gives forces in two ways, as the gradient of its energy and by a quicker direct prediction, which needn't agree with it. This cell was quenched with the gradient, and the glasses in the method's own check against measurements with the direct forces. The optical permittivity is from r²SCAN in VASP.", "check_against_measurements": {"summary": "This method failed its check, against internal photoemission from one group on 12 channels and photoemission from seven groups on silicon. Between channels, a change in the insulator's conduction edge over the channel's valence edge was 0.68 eV off (root mean square), where 0.5 was allowed and predicting no change gives 0.70. A change of insulator was 0.69 eV off for electrons, against 0.64, and 0.87 for holes, against 0.92. Without silica, both were about twice as far off as predicting no change. Against internal photoemission, the conduction edges of insulators other than silica lay 0.5 eV too low on silicon, on average, and 0.5 eV too high on germanium. Barriers for holes were 0.7 eV too high on average, and Al₂O₃'s and HfO₂'s on silicon 0.9 to 2.3 eV too high. Nine of the alloy channels weren't compared, SiGe among them. The channel's gap, which the barrier for electrons subtracts, is unchecked, as are the density, the permittivity and the bonds.", "properties": {}}, "caveats": ["By our own rule, a cell is partly crystallised if its cations' strongest Bragg peak is over half a perfect crystal's. Glassy ones have 0.15 to 0.4 of it, and some lie between.", "The hybrid's gaps of these glasses can miss those of real films by about 2 eV either way. Silica's is 9.9 eV against a measured 8.9 (Afanas'ev and Stesmans, 2000)."], "quench_ps": 13.8, "partly_crystallised": false, "density_g_cm3": 3.65, "optical_permittivity_zz": 4.151, "gap_ev": {"r2scan": 4.421, "hse06": 5.685, "dielectric_dependent_pbe0": 6.361, "dielectric_dependent_pbe0_with_vibrations": 6.193}, "cations": {"B": {"anions_around": 3.5, "median_bond_angstrom": 1.462}, "Sc": {"anions_around": 6.053, "median_bond_angstrom": 2.111}}, "largest_force_left_ev_angstrom": 0.031, "structure_from_learned_potential": {"lattice_angstrom": [[10.901, 0.0, 0.0], [0.0, 10.901, 0.0], [0.0, 0.0, 10.901]], "sites_fractional": [["O", 0.7335, 0.6433, 0.5223], ["Sc", 0.5908, 0.9961, 0.5526], ["O", 0.05, 0.14, 0.8883], ["O", 0.5204, 0.9877, 0.7416], ["O", 0.4649, 0.9983, 0.9848], ["O", 0.1058, 0.1128, 0.1425], ["Sc", 0.8065, 0.2536, 0.6233], ["Sc", 0.3276, 0.4605, 0.5071], ["Sc", 0.4719, 0.7829, 0.9975], ["Sc", 0.6785, 0.3046, 0.2052], ["Sc", 0.2534, 0.7229, 0.4075], ["Sc", 0.0151, 0.6739, 0.5192], ["Sc", 0.663, 0.0089, 0.9178], ["O", 0.186, 0.9354, 0.8904], ["O", 0.957, 0.8131, 0.6306], ["O", 0.3226, 0.1572, 0.9746], ["Sc", 0.6293, 0.3537, 0.8751], ["O", 0.8256, 0.6542, 0.0834], ["O", 0.2011, 0.6829, 0.8265], ["Sc", 0.4105, 0.9644, 0.3175], ["O", 0.6562, 0.8411, 0.0211], ["O", 0.4529, 0.0967, 0.4644], ["Sc", 0.3415, 0.335, 0.7608], ["B", 0.3989, 0.0878, 0.0484], ["O", 0.5818, 0.9102, 0.3791], ["O", 0.0888, 0.3275, 0.3009], ["O", 0.7865, 0.6559, 0.7863], ["O", 0.635, 0.6115, 0.3104], ["O", 0.2822, 0.153, 0.7141], ["Sc", 0.1252, 0.5192, 0.7713], ["Sc", 0.909, 0.4838, 0.0619], ["Sc", 0.0337, 0.4055, 0.4678], ["O", 0.1743, 0.3496, 0.8386], ["Sc", 0.9503, 0.2172, 0.2303], ["O", 0.1744, 0.5378, 0.4244], ["O", 0.9775, 0.2992, 0.0579], ["O", 0.2959, 0.7385, 0.0569], ["O", 0.7914, 0.4085, 0.9394], ["Sc", 0.1155, 0.8329, 0.7475], ["O", 0.3426, 0.3153, 0.3792], ["Sc", 0.4389, 0.4635, 0.0512], ["O", 0.7055, 0.392, 0.707], ["Sc", 0.1147, 0.71, 0.9969], ["Sc", 0.2605, 0.2212, 0.2455], ["O", 0.06, 0.7998, 0.3801], ["Sc", 0.1119, 0.9598, 0.2678], ["O", 0.9852, 0.8146, 0.8926], ["B", 0.2626, 0.9139, 0.5762], ["O", 0.931, 0.3088, 0.7616], ["O", 0.9982, 0.5253, 0.6356], ["B", 0.5612, 0.8589, 0.7443], ["O", 0.0039, 0.5486, 0.9059], ["O", 0.8623, 0.3516, 0.4802], ["Sc", 0.9479, 0.7207, 0.2381], ["O", 0.4627, 0.7997, 0.1935], ["O", 0.1824, 0.7187, 0.5898], ["O", 0.1566, 0.9827, 0.5746], ["O", 0.4111, 0.6326, 0.5048], ["O", 0.9453, 0.119, 0.6252], ["O", 0.5365, 0.616, 0.0453], ["Sc", 0.151, 0.2534, 0.9965], ["O", 0.1562, 0.305, 0.5667], ["O", 0.8453, 0.0286, 0.9681], ["O", 0.6908, 0.1839, 0.8663], ["O", 0.0631, 0.591, 0.1415], ["O", 0.3346, 0.881, 0.4788], ["Sc", 0.9639, 0.9752, 0.523], ["Sc", 0.1819, 0.4937, 0.2369], ["Sc", 0.8739, 0.2165, 0.9183], ["Sc", 0.6598, 0.7124, 0.1639], ["O", 0.78, 0.9355, 0.5112], ["O", 0.7671, 0.1457, 0.2259], ["Sc", 0.5384, 0.2611, 0.4748], ["Sc", 0.852, 0.4875, 0.7716], ["O", 0.044, 0.8491, 0.1265], ["Sc", 0.7703, 0.7746, 0.6428], ["O", 0.2657, 0.3755, 0.1162], ["Sc", 0.7649, 0.9797, 0.3251], ["O", 0.3136, 0.6315, 0.2483], ["O", 0.4816, 0.7755, 0.8114], ["O", 0.2672, 0.8472, 0.2553], ["Sc", 0.8066, 0.7648, 0.9265], ["Sc", 0.577, 0.7146, 0.4472], ["O", 0.8288, 0.4027, 0.2191], ["Sc", 0.341, 0.017, 0.8251], ["O", 0.2352, 0.0801, 0.3573], ["O", 0.5669, 0.3418, 0.0688], ["O", 0.9361, 0.5796, 0.3749], ["O", 0.4032, 0.1016, 0.1735], ["O", 0.4519, 0.416, 0.875], ["O", 0.6683, 0.1609, 0.5519], ["Sc", 0.2846, 0.1713, 0.5182], ["O", 0.3033, 0.8813, 0.6919], ["O", 0.9558, 0.0421, 0.3451], ["O", 0.2966, 0.5062, 0.6862], ["Sc", 0.7658, 0.4996, 0.3921], ["Sc", 0.0268, 0.9788, 0.9854], ["B", 0.3351, 0.7504, 0.1839], ["O", 0.5763, 0.8123, 0.6178], ["O", 0.6962, 0.8746, 0.7913], ["O", 0.796, 0.8211, 0.2552], ["Sc", 0.3495, 0.6897, 0.6891], ["O", 0.6226, 0.3692, 0.3631], ["O", 0.4227, 0.3219, 0.5975], ["Sc", 0.0816, 0.2058, 0.7169]]}, "structure_after_r2scan": {"lattice_angstrom": [[10.435, -0.331, 0.358], [-0.331, 10.671, -0.394], [0.358, -0.394, 11.312]], "sites_fractional": [["O", 0.7254, 0.6037, 0.543], ["Sc", 0.5408, 0.9867, 0.5468], ["O", 0.0621, 0.1345, 0.8805], ["O", 0.505, 0.0076, 0.7257], ["O", 0.502, 0.012, 0.9816], ["O", 0.0872, 0.1053, 0.152], ["Sc", 0.7887, 0.1746, 0.6795], ["Sc", 0.3333, 0.4702, 0.4913], ["Sc", 0.4942, 0.7784, 0.9874], ["Sc", 0.6333, 0.264, 0.2138], ["Sc", 0.2701, 0.7324, 0.4084], ["Sc", 0.0167, 0.6638, 0.5089], ["Sc", 0.7071, 0.9966, 0.9455], ["O", 0.1824, 0.9175, 0.921], ["O", 0.9527, 0.7947, 0.6403], ["O", 0.3284, 0.14, 0.032], ["Sc", 0.6313, 0.3298, 0.8888], ["O", 0.8215, 0.6411, 0.1059], ["O", 0.1842, 0.6939, 0.8113], ["Sc", 0.4286, 0.9765, 0.3031], ["O", 0.6879, 0.8293, 0.015], ["O", 0.4741, 0.1192, 0.4472], ["Sc", 0.3549, 0.3645, 0.7441], ["B", 0.4386, 0.0916, 0.065], ["O", 0.5741, 0.8924, 0.3835], ["O", 0.0664, 0.3235, 0.293], ["O", 0.7637, 0.6261, 0.7763], ["O", 0.6497, 0.6173, 0.3116], ["O", 0.2965, 0.1828, 0.7874], ["Sc", 0.0966, 0.5214, 0.7668], ["Sc", 0.9119, 0.4796, 0.0641], ["Sc", 0.0242, 0.3828, 0.4694], ["O", 0.1734, 0.3786, 0.8316], ["Sc", 0.9264, 0.2173, 0.1957], ["O", 0.1684, 0.5402, 0.4226], ["O", 0.0115, 0.3181, 0.0451], ["O", 0.3101, 0.73, 0.0578], ["O", 0.7966, 0.3986, 0.9399], ["Sc", 0.0889, 0.8367, 0.7658], ["O", 0.3138, 0.3335, 0.353], ["Sc", 0.4449, 0.4656, 0.0582], ["O", 0.6614, 0.3312, 0.6936], ["Sc", 0.1325, 0.7244, 0.9999], ["Sc", 0.24, 0.2258, 0.2163], ["O", 0.0597, 0.8088, 0.3902], ["Sc", 0.1088, 0.9611, 0.2723], ["O", 0.9378, 0.8483, 0.8948], ["B", 0.2583, 0.9581, 0.5826], ["O", 0.9339, 0.2963, 0.7385], ["O", 0.9887, 0.519, 0.6194], ["B", 0.5438, 0.8822, 0.7467], ["O", 0.9902, 0.589, 0.9184], ["O", 0.825, 0.363, 0.4931], ["Sc", 0.9426, 0.7193, 0.2395], ["O", 0.4781, 0.8144, 0.1751], ["O", 0.1845, 0.7307, 0.5783], ["O", 0.1773, 0.0483, 0.5615], ["O", 0.416, 0.6477, 0.4853], ["O", 0.9389, 0.0633, 0.6631], ["O", 0.5568, 0.6177, 0.035], ["Sc", 0.1921, 0.264, 0.9584], ["O", 0.152, 0.3006, 0.561], ["O", 0.8541, 0.0925, 0.0304], ["O", 0.721, 0.1618, 0.8527], ["O", 0.0703, 0.5955, 0.1391], ["O", 0.3436, 0.9094, 0.4955], ["Sc", 0.9626, 0.9427, 0.5233], ["Sc", 0.1686, 0.4963, 0.2378], ["Sc", 0.8993, 0.237, 0.9149], ["Sc", 0.6595, 0.7296, 0.175], ["O", 0.7781, 0.8672, 0.508], ["O", 0.7511, 0.1367, 0.2597], ["Sc", 0.601, 0.2702, 0.5117], ["Sc", 0.7929, 0.4777, 0.6549], ["O", 0.0466, 0.8476, 0.1283], ["Sc", 0.7576, 0.7678, 0.6651], ["O", 0.2648, 0.3808, 0.1088], ["Sc", 0.7661, 0.9898, 0.3583], ["O", 0.3273, 0.6314, 0.2407], ["O", 0.4426, 0.8161, 0.8205], ["O", 0.2768, 0.8455, 0.2599], ["Sc", 0.8216, 0.6964, 0.9326], ["Sc", 0.6075, 0.7198, 0.4564], ["O", 0.8089, 0.3752, 0.2033], ["Sc", 0.3442, 0.0162, 0.8484], ["O", 0.2577, 0.0824, 0.3214], ["O", 0.5639, 0.3312, 0.068], ["O", 0.9357, 0.577, 0.3592], ["O", 0.4788, 0.1123, 0.1787], ["O", 0.4537, 0.4092, 0.8848], ["O", 0.6969, 0.1092, 0.5325], ["Sc", 0.2975, 0.1955, 0.4702], ["O", 0.2601, 0.9232, 0.6972], ["O", 0.9587, 0.0369, 0.3758], ["O", 0.2974, 0.5249, 0.6716], ["Sc", 0.7609, 0.4834, 0.3658], ["Sc", 0.023, 0.9902, 0.0069], ["B", 0.3456, 0.7499, 0.181], ["O", 0.5485, 0.8043, 0.6297], ["O", 0.6729, 0.8897, 0.7897], ["O", 0.8012, 0.84, 0.2529], ["Sc", 0.3413, 0.7142, 0.6728], ["O", 0.6004, 0.3594, 0.3666], ["O", 0.4207, 0.3286, 0.571], ["Sc", 0.0916, 0.1863, 0.7039]]}, "run_times": ["r²SCAN and HSE06 on the channel's crystal in our DFT code (8 atoms): 64 s on 16 vCPUs (AMD EPYC).", "melt and quench of the insulator on the channel with PET-MAD, 10 runs (265 atoms): 1,085 to 3,326 s each on 16 vCPUs (AMD EPYC, Intel Xeon).", "r²SCAN relaxation of the stack in our DFT code, 10 runs (265 atoms): 311 to 919 s each on 16 vCPUs (AMD EPYC, Intel Xeon).", "melt, quench and vibrations of the glass with PET-MAD, on its energy's gradient, 6 runs (105 atoms): 2,030 to 2,257 s each on 4 vCPUs (Intel Xeon).", "r²SCAN relaxation of the glass in our DFT code, 6 runs (105 atoms): 123 to 347 s each on 16 vCPUs (AMD EPYC).", "levels of the glass in our DFT code, once with HSE06 and twice with dielectric-dependent PBE0, 6 runs (105 atoms): 211 to 444 s each on 16 vCPUs (AMD EPYC, Intel Xeon)."]}